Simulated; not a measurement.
{"formula": "Cs2Gd6N2Te7", "space_group": "C2/m", "property": "electronic permittivity and Born charges", "method": {"name": "HSE06 perturbation theory, with the ions held, on the structure from r²SCAN+rVV10, in its magnetic order", "program": "dft", "known_error": "In our tests of HSE06 on 15 magnetic insulators, beside four in which it gave no value or didn't finish, the electronic permittivity was typically 6% from the measured one, and no crystal's mean error was much over 10%, except in two compounds of Eu, whose values were 20 and 51% too high."}, "notes": ["The indices and the reflectance, at normal incidence, hold well below the gap and above the vibrations, and the polarisability is by Clausius and Mossotti's relation. A single permittivity is a mean over directions, and the single index and the reflectance follow from the mean electronic permittivity. The principal indices are listed lowest first, and the birefringence is their spread.", "Tensors have x along a and y in the plane of a and b, and a Born tensor is that of the atom at its site's listed position, with a row for each direction of the field. An element's sites are numbered in the structure's order.", "The structure's stability wasn't tested in HSE06.", "The values leave out spin–orbit coupling.", "The remaining notes are on the crystal's structure and ground state.", "Without spin–orbit coupling, a narrow gap in r²SCAN+rVV10 of a compound of Sb, Te, Hg or Tl can be too wide as well as too narrow.", "With spin–orbit coupling a gap in r²SCAN+rVV10 is usually too narrow, so it needn't be nearer the real one than the gap without.", "r²SCAN+rVV10 can choose the wrong magnetic order, or give one to a crystal that really has none."], "caution": "Some of these results are doubtful; see the notes after them.", "values": {"electronic_permittivity": 6.21, "refractive_index": 2.49, "principal_refractive_indices": [2.38, 2.461, 2.627], "birefringence": 0.247, "reflectance_below_the_gap": 0.183, "electronic_polarisability_Å3_per_formula_unit": 85.6, "electronic_permittivity_tensor": [[5.68, 0, -0.08], [0, 6.9, 0], [-0.08, 0, 6.04]], "born_charges_e": [{"site": "Cs", "mean": 1.48, "tensor": [[1.72, 0, -0.02], [0, 1.07, 0], [0.01, 0, 1.64]]}, {"site": "Gd1", "mean": 3.39, "tensor": [[2.45, 0, 0.21], [0, 3.8, 0], [0.4, 0, 3.92]]}, {"site": "Gd2", "mean": 3.5, "tensor": [[3.17, 0, -0.98], [0, 3.88, 0], [-1.23, 0, 3.45]]}, {"site": "Gd3", "mean": 3.8, "tensor": [[3.41, 0, 0.52], [0, 4.84, 0], [0.62, 0, 3.14]]}, {"site": "N", "mean": -3.93, "tensor": [[-3.56, 0, 0.21], [0, -4.16, 0], [0.17, 0, -4.08]]}, {"site": "Te1", "mean": -2.55, "tensor": [[-2.35, 0, -1.05], [0, -3.49, 0], [-0.85, 0, -1.82]]}, {"site": "Te2", "mean": -2.51, "tensor": [[-1.58, 0, -0.07], [0, -3.08, 0], [-0.27, 0, -2.88]]}, {"site": "Te3", "mean": -2.24, "tensor": [[-2.19, 0, 0.43], [0, -2.19, 0], [0.53, 0, -2.34]]}, {"site": "Te4", "mean": -2.2, "tensor": [[-2.25, 0, 0.22], [0, -2.41, 0], [0.19, 0, -1.95]]}]}, "structure": {"cell": {"a": 23.981, "b": 4.238, "c": 11.444, "beta": 103.71}, "sites": [["Cs", "4i", 0.0663, 0, 0.6974], ["Gd", "4i", 0.1648, 0, 0.391], ["Gd", "4i", 0.2158, 0, 0.13], ["Gd", "4i", 0.4098, 0, 0.8629], ["N", "4i", 0.1377, 0, 0.1956], ["Te", "2a", 0, 0, 0], ["Te", "4i", 0.2405, 0, 0.6623], ["Te", "4i", 0.3367, 0, 0.0584], ["Te", "4i", 0.4254, 0, 0.5952]], "relaxed_in": "r²SCAN+rVV10", "starting_structure": "a calculated one from the Open Quantum Materials Database"}, "ground_state": {"method": "r²SCAN+rVV10", "program": "dft", "energy_above_hull_meV_per_atom": 0, "magnetic_order": "antiferromagnetic", "kind_of_order_is_decided_in_this_method": false}, "notes_on_the_results": {"notes": ["Those differ slightly, which adds to the error of any difference between the runs, and can by itself fail a check.", "The field's first k-mesh was too coarse, so HSE06's response is from a finer one.", "Where the gap without exact exchange is narrow or closed, as it is here, HSE06's electronic permittivity can be far off.", "The remaining notes are on the crystal's structure and ground state.", "The magnetic order is undecided, since the lowest states are too close to rank with confidence.", "The gap depends on the order: in r²SCAN+rVV10 and on the same k-points, another state, with a net moment of 14.0 μB per formula unit, has a gap that is 0.11 eV narrower."]}, "run_times": {"this_property": ["HSE06 single point (17 atoms, 15 k-points, spin-polarised): 92 s on 16 vCPUs (AMD EPYC).", "HSE06 DFPT permittivity and Born charges with their ground state (17 atoms, 15 k-points, spin-polarised): 35 min on 32 vCPUs (AMD EPYC).", "PBEsol single point (17 atoms, 20 k-points, spin-polarised): 33 s on 4 vCPUs (AMD EPYC).", "PBEsol single point (17 atoms, 96 k-points, spin-polarised): 34 s on 16 vCPUs (AMD EPYC).", "PBEsol single point with band energies, 2 runs (17 atoms, 96 k-points, spin-polarised): 42 s (bands at 10 k-points) and 88 s (bands at 93 k-points) on 16 vCPUs (AMD EPYC).", "HSE06 DFPT permittivity and Born charges with their ground state (17 atoms, 60 k-points, further k-points of its own for the field's response, spin-polarised): 4.3 h on 32 vCPUs (Intel Xeon).", "Together these used 159 vCPU-hours."]}}